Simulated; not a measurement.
{"formula": "Mg3Ir2In3", "space_group": "P-62m", "property": "Bader charges", "method": {"name": "r²SCAN, with Bader's analysis of the density", "program": "our DFT code", "known_error": "In our tests on over 100 crystals, our DFT code's and VASP's mean charges of an element differed by 0.01 e in the median, and by about 0.3 e at most, in perchlorates, where our DFT code's match a calculation with all the electrons."}, "notes": ["A Bader charge is not an oxidation state: in a salt it's usually smaller, and in an alloy it also counts how the atoms share the space.", "Our own script averages the atoms' charges, and gives any maximum of the density on a bond between two like atoms of a non-metal or metalloid to those atoms.", "Electrons between the atoms, as in an electride, count as an atom's unless the density has a maximum there.", "The values leave out spin–orbit coupling."], "values": {"mean_charges_e": {"Mg": 1.59, "Ir": -2.09, "In": -0.2}, "mean_basin_volumes_Å3": {"Mg": 5.7, "Ir": 29.3, "In": 25.1}}, "structure": {"cell": {"a": 7.464, "c": 3.127}, "sites": [["Mg", "3f", 0.4078, 0, 0], ["Ir", "2d", "1/3", "2/3", 0.5], ["In", "3g", 0.7465, 0, 0.5]], "relaxed_in": "r²SCAN", "starting_structure": "a calculated one from the Alexandria database"}, "ground_state": {"method": "r²SCAN", "program": "our DFT code", "energy_above_hull_meV_per_atom": 84, "magnetic_order": "none"}, "run_times": {"this_property": ["Our DFT code, r²SCAN single point with Bader charges (8 atoms, 784 k-points): 36 s on 4 vCPUs (Intel Xeon)."]}}